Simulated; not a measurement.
{"formula": "SrAg2GaAl", "space_group": "P4/nmm", "property": "optical response and colour of a metal", "method": {"name": "r²SCAN", "program": "dft", "known_error": "In our tests on 21 metals, its reflectance near 633 nm missed the measured one by 4 percentage points in the median, but by 19 to 28 in copper, TiN and AuAl₂, and in an earlier test by 38 in VN."}, "notes": ["The spectrum is that of independent particles, without local fields or spin–orbit coupling. The free electrons' damping isn't calculated, but taken as 0.1 eV. The transitions between bands are smeared by 0.1 eV, and their lifetimes, which would smooth peaks and dips, are left out.", "A reflectance is a flat surface's at normal incidence, and the colour is that of its mirror reflection in daylight. They and ε are means over polarisations. The film is free-standing and has that mean ε, and the sunlight is AM1.5G. The sphere is far smaller than the wavelength, and a value for a range is a mean over photon energy.", "r²SCAN puts the filled d bands of Ag too high, so any transitions from them begin too low, in a true metal by some tenths of an eV.", "The lowest plasmon is taken as the first energy at which ε₁ rises through zero with an ε₂ under 2, or under 5 if that zero is sharp. The strongest peak of energy loss can lie far higher. Over 8 eV ε₁ often grazes zero, so the plasmon can be many eV wide, and another zero could have counted. Its energy hasn't been tested against measurement."], "structure": {"origin_choice": 2, "cell": {"a": 4.522, "c": 10.77}, "sites": [["Sr", "2c", 0.25, 0.25, 0.2544], ["Ag", "2a", 0.75, 0.25, 0], ["Ag", "2c", 0.25, 0.25, 0.634], ["Ga", "2b", 0.75, 0.25, 0.5], ["Al", "2c", 0.25, 0.25, 0.8776]], "relaxed_in": "r²SCAN", "starting_structure": "a calculated one from the Open Quantum Materials Database"}, "values": {"unscreened_plasma_energy_of_free_electrons_eV": 5.61, "least_unscreened_plasma_energy_over_polarisations_eV": 4.49, "polarisation_of_plasmon_and_onset": "across c", "lowest_plasmon_eV": 10.37, "interband_onset_eV": null, "reflectance_percent": {"450 nm": 68, "550 nm": 77, "633 nm": 76, "650 nm": 77}, "permittivity_at_633_nm": {"ε1": -15, "ε2": 11}, "interband_ε2": {"0.5 eV": 80, "0.75 eV": 51, "1 eV": 34, "1.25 eV": 29, "1.5 eV": 19, "2 eV": 10, "3 eV": 3.5, "5 eV": 4.2}, "plasmonic_quality_−ε1/ε2_at_633_nm": 1.4, "colour_CIELAB": {"L*": 90, "a*": -3, "b*": 6, "C*": 7}, "sunlight_absorbed_by_an_opaque_piece_percent": 24, "daylight_through_a_10_nm_film_percent": 37, "width_of_hyperbolic_range_eV": 0.0, "absorption_of_a_small_sphere_in_water_um2_per_um3": {"400 to 700 nm": 32, "700 to 1350 nm": 3.2}, "mean_interband_ε2_from_800_to_2500_nm": 39}, "ground_state": {"method": "r²SCAN", "program": "dft", "energy_above_hull_meV_per_atom": 84, "magnetic_order": "none"}, "notes_on_the_results": {"notes": ["The free electrons' plasma energy is 5.61 eV (6.1 across c and 4.5 along c). The plasmon is given for light polarised across c, where the crystal conducts best. With the transitions between bands, the lowest plasmon lies at 10.37 eV, where that polarisation's ε₁ rises through zero and ε₂, with the free electrons' part, is 1.2.", "Up to 8 eV, the mean ε₂ of the transitions between bands has a local peak of 5.6 at 4.4 eV. For light polarised across c, the ε₂ of the transitions between bands is already over 1 at 0.3 eV, the lowest energy that is looked at, so no onset is given. A clear window, in which it stays under 1 just above the plasmon, is looked for only where the plasmon lies under 5 eV.", "At 633 nm, depending on the polarisation, it reflects 77% across c and 74% along c, a contrast of 4 points by the unrounded values.", "Between 0.5 and 5 eV, a small sphere of it in water absorbs with its most prominent peak at 3.28 eV, where its cross-section for each volume is 87 μm² per μm³ and ε is −3.7 + 3.3i for the polarisation that absorbs most. The sphere's plasmon needs ε₁ near −3.5 and a small ε₂.", "From 3.29 eV to 4.31 eV, ε₁ is negative for one polarisation and positive for another. But to count as hyperbolic it has to be larger in size than ε₂ in both, and no such range is 0.05 eV wide. Within that stretch it comes nearest at 3.49 eV, where ε is −2.3 + 3.3i across c and 2.6 + 3.9i along c."]}, "run_times": {"this_property": ["r²SCAN single point with independent-particle optics (10 atoms, 256 k-points, 128-point k-mesh for the optics, 141 bands, k·p interpolation between the k-points): 43 s on 4 vCPUs (AMD EPYC)."]}}